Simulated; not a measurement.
{"formula": "Sb2(SO4)3", "space_group": "P2_1/c", "property": "point defect", "of": {"defect": "O vacancy", "site": ["O", "4e", 0.2072, 0.057, 0.0666]}, "method": {"name": "HSE06 supercell at one k-point, with the atoms held where r²SCAN left them after a search in PBEsol, and corrected for its size", "program": "VASP 6.6.1, with our DFT code for the band gap and the permittivities, and pydefect 0.10.1 for the correction", "known_error": "Seven anion vacancies' levels were 0.5 eV from measured ones on average."}, "notes": ["Only the nearest neighbours are listed, so longer bonds may be left out.", "The remaining notes are on the crystal's structure and ground state.", "The gap in r²SCAN is typically 20 to 30% too narrow, by our tests.", "With spin–orbit coupling a gap in r²SCAN is usually too narrow, so it needn't be nearer the real one than the gap without."], "caution": "Some of these results are doubtful; see the notes after them.", "values": {"host_band_gap_eV": 5.58, "stable_charges": null, "transition_levels": [{"charges": "+2/0", "above_valence_band_eV": 1.98, "below_conduction_band_eV": 3.6}, {"charges": "0/-2", "above_valence_band_eV": null, "below_conduction_band_eV": null}]}, "structure": {"cell": {"a": 13.169, "b": 4.822, "c": 17.804, "beta": 126.43}, "sites": [["Sb", "4e", 0.1223, 0.1969, 0.4429], ["Sb", "4e", 0.3487, 0.0552, 0.7793], ["S", "4e", 0.1625, 0.6297, 0.6091], ["S", "4e", 0.1779, 0.6759, 0.3306], ["S", "4e", 0.4419, 0.0574, 0.6123], ["O", "4e", 0.0524, 0.5058, 0.5981], ["O", "4e", 0.0948, 0.5537, 0.2387], ["O", "4e", 0.1551, 0.5606, 0.3989], ["O", "4e", 0.1361, 0.5912, 0.0705], ["O", "4e", 0.1702, 0.5248, 0.8338], ["O", "4e", 0.2072, 0.057, 0.0666], ["O", "4e", 0.2712, 0.641, 0.7112], ["O", "4e", 0.3128, 0.5882, 0.3714], ["O", "4e", 0.3184, 0.0663, 0.5193], ["O", "4e", 0.4339, 0.5474, 0.1851], ["O", "4e", 0.4701, 0.1115, 0.3938], ["O", "4e", 0.4849, 0.1422, 0.1313]], "relaxed_in": "r²SCAN", "starting_structure": "a calculated one from the Open Quantum Materials Database"}, "ground_state": {"method": "r²SCAN", "program": "our DFT code", "energy_above_hull_meV_per_atom": 0, "magnetic_order": "none"}, "notes_on_the_results": {"notes": ["Charges from +2 to −4 were calculated, in a supercell of 136 atoms whose images lie 9.6 Å apart. There, at one mean-value k-point, away from Γ, VASP relaxed 17 defect structures with PBEsol, and then, with r²SCAN, the best at each charge that the defect held. A relaxation stops, often at its first step in the second functional, once it is predicted to gain under 4 meV more in the first or 8 meV in the second, and that gain is counted. One that runs out of steps may have up to 50 meV left. The size correction (after Kumagai and Oba) uses a static permittivity of 17 to 26 by axis. Of three sites it is on the one that is lowest at a charge of +2, by 0.20 and 0.33 eV in PBEsol. Its other charges were started only there, and on another site its levels may differ. Of the twelve sites that O has, only three were calculated.", "VASP then ran HSE06 on seven of the defect's structures and on the perfect cell, with the atoms held. Those are the states that were stable in r²SCAN or might become so, and the hybrid hasn't tested any other charge. The valence-band top is the perfect cell's highest level, moved by r²SCAN's step from its k-point to the true top, and the gap of 5.6 eV is HSE06's by our DFT code. These values leave out spin–orbit coupling, which narrows the ground state's gap by 0.11 eV.", "The study in r²SCAN has these doubts. At a charge of −2, but for the move of the conduction-band bottom to HSE06's, electrons are bound hardly more deeply than in the perfect crystal, if at all, and may lie on the host. So that charge isn't counted. A charge more negative than −2 would be unusual for this defect, and isn't counted. Whether a charge more negative than 0 is stable isn't known, since that turns on an energy that this method can't give. The hybrid ran only on its structures, so a level beside a charge of −2 and −3 isn't settled here either.", "As the Fermi level rises through the gap, the defect's charge seems to go from +2 to 0, then −2, then −3, then −4. (+2/0) lies 1.98 eV above the valence-band top and 3.60 eV below the conduction-band bottom. It takes more than one electron at once (negative U), and there the charge +1 lies 0.59 eV higher. (0/−2) isn't settled, and came out 3.93 eV above the valence-band top and 1.64 eV below the conduction-band bottom. It takes more than one electron at once (negative U), and there the charge −1 lies 0.36 eV higher. (−2/−3) isn't settled, and came out 4.22 eV above the valence-band top and 1.36 eV below the conduction-band bottom. (−3/−4) isn't settled, and came out 4.97 eV above the valence-band top and 0.61 eV below the conduction-band bottom.", "Counting from the valence-band top, the study from r²SCAN's energies, in the same gap, has (+2/0) at 1.87 eV; (0/−2) at 3.81 eV; (−2/−3) at 4.16 eV; (−3/−4) at 4.79 eV. Not all of that study's levels are settled.", "At a charge of +2, one S atom nearby moves 1.1 Å away from the site, and then has 4 O at 1.43 to 1.73 Å. At a charge of 0, its nearest S (at first 1.50 Å away) moves about 0.15 Å inwards. At a charge of −2, its nearest S (at first 1.50 Å away) moves about 0.55 Å inwards. At a charge of −3, with one unpaired electron and 77% of the atoms' spin on one Sb, one Sb atom nearby moves 1.1 Å towards the site, and then has 2 O at 1.96 to 2.26 Å, while one other Sb atom moves 0.6 Å. At a charge of −4, one Sb atom nearby moves 1.4 Å towards the site, and then has 1 O at 1.96 Å.", "At a charge of −1, HSE06 leaves a force of 1.0 eV/Å, net of any in the perfect cell, on an atom of a localised state that misses being stable by 0.36 eV, so that state might gain up to some tenths of an eV by relaxing.", "At a charge of −3 or −4 the defect has more electrons than its kind usually holds. The extra electrons may be trapped on the host's atoms beside it, and no run shows whether they would be lower if trapped far away.", "HSE06 often makes so wide a gap too narrow, by a few tenths of an eV or, in the widest, by over 2 eV, so levels may lie further from one edge or both than is given, and one just inside the true gap may be missed.", "The remaining notes are on the crystal's structure and ground state.", "The ground state's band edges weren't searched for again with spin–orbit coupling, so its gap with that may be too wide."]}, "run_times": {"this_property": ["Our DFT code, r²SCAN single point (68 atoms, 12 k-points): 13 s on 16 vCPUs (AMD EPYC).", "Our DFT code, HSE06 single point with band energies (68 atoms, 8 k-points, bands at 1 k-point): 5.2 min on 32 vCPUs (AMD EPYC).", "Our DFT code, r²SCAN single point with band energies (68 atoms, 30 k-points, bands at 4 k-points): 21 s on 16 vCPUs (AMD EPYC).", "Our DFT code, r²SCAN DFPT Γ-point phonons, permittivity and Born charges with their ground state (68 atoms, 12 k-points, further k-points of its own for the field's response): 7.2 min on 16 vCPUs (AMD EPYC).", "pydefect, finite-size charge corrections, 27 runs: 2 to 4 s each on 4 vCPUs (AMD EPYC), summing to 85 s.", "Its runs, timed or not, include those on the perfect crystal, and the semilocal search for the defect's structures."]}}